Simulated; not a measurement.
{"formula": "SrMgSn(PO4)2", "space_group": "P-1", "property": "infrared spectrum", "method": {"name": "r²SCAN, from the harmonic vibrations at Γ and the Born charges", "program": "dft", "known_error": "In our tests of r²SCAN on 200 measured infrared and Raman lines of 41 crystals, half of the frequencies were within 1.6% and nine in ten within 7%, soft ones worst, but no intensity was compared with a measurement."}, "notes": ["By symmetry, the optical modes are 39Ag, seen in Raman spectra alone; and 36Au, seen in infrared spectra alone.", "Only a few kinds of bond are examined in naming a mode's motion, so it may also stretch others.", "The lines are at their harmonic, transverse frequencies. Stability away from Γ wasn't calculated. Intensities are areas, averaged over directions and for a mole of the formula as it's written. A relative one has the largest as 100, and is null where symmetry forbids the line. Only the main shares of the kinetic energy are given.", "The values leave out spin–orbit coupling.", "The remaining notes are on the crystal's structure and ground state.", "The gap in r²SCAN is typically 20 to 30% too narrow, by our tests."], "caution": "Some of these results are doubtful; see the notes after them.", "structure": {"cell": {"a": 5.393, "b": 8.337, "c": 9.518, "alpha": 110.28, "beta": 106.14, "gamma": 92.78}, "sites": [["Sr", "2i", 0.1065, 0.2588, 0.5049], ["Mg", "2i", 0.3832, 0.6963, 0.8863], ["Sn", "2i", 0.0182, 0.8381, 0.1218], ["P", "2i", 0.1809, 0.5157, 0.2458], ["P", "2i", 0.4484, 0.9821, 0.7361], ["O", "2i", 0.0517, 0.6019, 0.8995], ["O", "2i", 0.1399, 0.7073, 0.2743], ["O", "2i", 0.1621, 0.4877, 0.3921], ["O", "2i", 0.2394, 0.0436, 0.6328], ["O", "2i", 0.312, 0.0631, 0.3198], ["O", "2i", 0.3126, 0.8277, 0.7532], ["O", "2i", 0.4417, 0.4887, 0.2128], ["O", "2i", 0.4144, 0.8671, 0.0988]], "relaxed_in": "r²SCAN", "starting_structure": "a calculated one from the Alexandria database"}, "values": {"infrared_active_lines": 36, "strongest_line_cm-1": 1113, "its_intensity_km_per_mol": 1039, "total_intensity_km_per_mol": 8497, "highest_polar_longitudinal_frequency_cm-1": 1176, "lines": [{"frequency_cm-1": 57, "symmetry": "Ag", "relative_intensity": null, "raman_active": true, "kinetic_energy": "Sn 59%, O 21%"}, {"frequency_cm-1": 63, "symmetry": "Ag", "relative_intensity": null, "raman_active": true, "kinetic_energy": "Sn 55%, O 18%, Sr 17%"}, {"frequency_cm-1": 70, "symmetry": "Au", "relative_intensity": 7, "raman_active": false, "kinetic_energy": "O 39%, Sn 25%, Sr 17%"}, {"frequency_cm-1": 75, "symmetry": "Ag", "relative_intensity": null, "raman_active": true, "kinetic_energy": "O 39%, Sn 28%, Sr 20%"}, {"frequency_cm-1": 92, "symmetry": "Ag", "relative_intensity": null, "raman_active": true, "kinetic_energy": "O 50%, Sn 21%"}, {"frequency_cm-1": 95, "symmetry": "Au", "relative_intensity": 1, "raman_active": false, "kinetic_energy": "O 43%, Sr 37%"}, {"frequency_cm-1": 99, "symmetry": "Au", "relative_intensity": 6, "raman_active": false, "kinetic_energy": "O 42%, Sn 32%"}, {"frequency_cm-1": 105, "symmetry": "Ag", "relative_intensity": null, "raman_active": true, "kinetic_energy": "Sr 47%, Sn 23%, O 21%"}, {"frequency_cm-1": 110, "symmetry": "Ag", "relative_intensity": null, "raman_active": true, "kinetic_energy": "O 65%"}, {"frequency_cm-1": 116, "symmetry": "Au", "relative_intensity": 3, "raman_active": false, "kinetic_energy": "Sn 38%, O 33%, Sr 23%"}, {"frequency_cm-1": 117, "symmetry": "Ag", "relative_intensity": null, "raman_active": true, "kinetic_energy": "O 37%, Sr 27%, Sn 16%"}, {"frequency_cm-1": 127, "symmetry": "Ag", "relative_intensity": null, "raman_active": true, "kinetic_energy": "O 81%", "motion": "turns PO₄ groups"}, {"frequency_cm-1": 128, "symmetry": "Au", "relative_intensity": 6, "raman_active": false, "kinetic_energy": "O 45%, Sr 29%"}, {"frequency_cm-1": 132, "symmetry": "Ag", "relative_intensity": null, "raman_active": true, "kinetic_energy": "Sr 61%, O 23%"}, {"frequency_cm-1": 138, "symmetry": "Au", "relative_intensity": 1, "raman_active": false, "kinetic_energy": "O 69%", "motion": "turns PO₄ groups"}, {"frequency_cm-1": 143, "symmetry": "Ag", "relative_intensity": null, "raman_active": true, "kinetic_energy": "O 63%"}, {"frequency_cm-1": 152, "symmetry": "Ag", "relative_intensity": null, "raman_active": true, "kinetic_energy": "O 55%, P 18%", "motion": "shifts PO₄ groups"}, {"frequency_cm-1": 153, "symmetry": "Au", "relative_intensity": 14, "raman_active": false, "kinetic_energy": "O 39%, Sr 38%"}, {"frequency_cm-1": 160, "symmetry": "Au", "relative_intensity": 10, "raman_active": false, "kinetic_energy": "O 58%, Sr 25%"}, {"frequency_cm-1": 164, "symmetry": "Au", "relative_intensity": 4, "raman_active": false, "kinetic_energy": "O 67%, Sr 26%", "motion": "turns PO₄ groups"}, {"frequency_cm-1": 169, "symmetry": "Ag", "relative_intensity": null, "raman_active": true, "kinetic_energy": "Sr 42%, O 40%"}, {"frequency_cm-1": 180, "symmetry": "Au", "relative_intensity": 10, "raman_active": false, "kinetic_energy": "O 68%, Sn 19%", "motion": "turns PO₄ groups"}, {"frequency_cm-1": 189, "symmetry": "Ag", "relative_intensity": null, "raman_active": true, "kinetic_energy": "O 72%"}, {"frequency_cm-1": 199, "symmetry": "Ag", "relative_intensity": null, "raman_active": true, "kinetic_energy": "O 67%"}, {"frequency_cm-1": 200, "symmetry": "Au", "relative_intensity": 15, "raman_active": false, "kinetic_energy": "O 55%, Sn 19%"}, {"frequency_cm-1": 209, "symmetry": "Ag", "relative_intensity": null, "raman_active": true, "kinetic_energy": "O 76%", "motion": "turns PO₄ groups"}, {"frequency_cm-1": 220, "symmetry": "Au", "relative_intensity": 0, "raman_active": false, "kinetic_energy": "O 81%", "motion": "turns PO₄ groups"}, {"frequency_cm-1": 248, "symmetry": "Au", "relative_intensity": 22, "raman_active": false, "kinetic_energy": "O 66%, P 17%", "motion": "shifts PO₄ groups"}, {"frequency_cm-1": 252, "symmetry": "Ag", "relative_intensity": null, "raman_active": true, "kinetic_energy": "O 66%, Sn 16%"}, {"frequency_cm-1": 259, "symmetry": "Ag", "relative_intensity": null, "raman_active": true, "kinetic_energy": "O 78%, P 19%"}, {"frequency_cm-1": 274, "symmetry": "Au", "relative_intensity": 3, "raman_active": false, "kinetic_energy": "O 85%", "motion": "turns PO₄ groups"}, {"frequency_cm-1": 284, "symmetry": "Au", "relative_intensity": 14, "raman_active": false, "kinetic_energy": "O 67%, Sn 18%"}, {"frequency_cm-1": 291, "symmetry": "Ag", "relative_intensity": null, "raman_active": true, "kinetic_energy": "O 65%, Sn 17%"}, {"frequency_cm-1": 322, "symmetry": "Au", "relative_intensity": 25, "raman_active": false, "kinetic_energy": "O 57%, Mg 38%"}, {"frequency_cm-1": 327, "symmetry": "Ag", "relative_intensity": null, "raman_active": true, "kinetic_energy": "O 47%, Mg 44%"}, {"frequency_cm-1": 341, "symmetry": "Au", "relative_intensity": 8, "raman_active": false, "kinetic_energy": "O 74%, Mg 23%", "motion": "bends PO₄ groups"}, {"frequency_cm-1": 362, "symmetry": "Ag", "relative_intensity": null, "raman_active": true, "kinetic_energy": "O 78%, Mg 20%", "motion": "bends PO₄ groups"}, {"frequency_cm-1": 369, "symmetry": "Ag", "relative_intensity": null, "raman_active": true, "kinetic_energy": "O 70%, Mg 28%", "motion": "bends PO₄ groups"}, {"frequency_cm-1": 373, "symmetry": "Au", "relative_intensity": 16, "raman_active": false, "kinetic_energy": "O 60%, Mg 38%"}, {"frequency_cm-1": 384, "symmetry": "Au", "relative_intensity": 14, "raman_active": false, "kinetic_energy": "O 51%, Mg 45%"}, {"frequency_cm-1": 395, "symmetry": "Ag", "relative_intensity": null, "raman_active": true, "kinetic_energy": "O 67%, Mg 26%", "motion": "bends PO₄ groups"}, {"frequency_cm-1": 401, "symmetry": "Ag", "relative_intensity": null, "raman_active": true, "kinetic_energy": "O 57%, Mg 38%"}, {"frequency_cm-1": 403, "symmetry": "Au", "relative_intensity": 12, "raman_active": false, "kinetic_energy": "O 72%, Mg 21%", "motion": "bends PO₄ groups"}, {"frequency_cm-1": 480, "symmetry": "Au", "relative_intensity": 13, "raman_active": false, "kinetic_energy": "O 89%", "motion": "bends PO₄ groups"}, {"frequency_cm-1": 490, "symmetry": "Ag", "relative_intensity": null, "raman_active": true, "kinetic_energy": "O 90%", "motion": "bends PO₄ groups"}, {"frequency_cm-1": 492, "symmetry": "Ag", "relative_intensity": null, "raman_active": true, "kinetic_energy": "O 86%", "motion": "bends PO₄ groups"}, {"frequency_cm-1": 507, "symmetry": "Au", "relative_intensity": 25, "raman_active": false, "kinetic_energy": "O 86%", "motion": "bends PO₄ groups"}, {"frequency_cm-1": 516, "symmetry": "Au", "relative_intensity": 9, "raman_active": false, "kinetic_energy": "O 68%, P 28%", "motion": "bends PO₄ groups"}, {"frequency_cm-1": 526, "symmetry": "Ag", "relative_intensity": null, "raman_active": true, "kinetic_energy": "O 71%, P 27%", "motion": "bends PO₄ groups"}, {"frequency_cm-1": 540, "symmetry": "Au", "relative_intensity": 8, "raman_active": false, "kinetic_energy": "O 71%, P 24%", "motion": "bends PO₄ groups"}, {"frequency_cm-1": 542, "symmetry": "Ag", "relative_intensity": null, "raman_active": true, "kinetic_energy": "O 73%, P 24%", "motion": "bends PO₄ groups"}, {"frequency_cm-1": 543, "symmetry": "Au", "relative_intensity": 9, "raman_active": false, "kinetic_energy": "O 70%, P 24%", "motion": "bends PO₄ groups"}, {"frequency_cm-1": 558, "symmetry": "Ag", "relative_intensity": null, "raman_active": true, "kinetic_energy": "O 70%, P 24%", "motion": "bends PO₄ groups"}, {"frequency_cm-1": 590, "symmetry": "Au", "relative_intensity": 9, "raman_active": false, "kinetic_energy": "O 61%, P 28%", "motion": "bends PO₄ groups"}, {"frequency_cm-1": 593, "symmetry": "Ag", "relative_intensity": null, "raman_active": true, "kinetic_energy": "O 61%, P 28%", "motion": "bends PO₄ groups"}, {"frequency_cm-1": 613, "symmetry": "Au", "relative_intensity": 17, "raman_active": false, "kinetic_energy": "O 71%, P 26%", "motion": "bends PO₄ groups"}, {"frequency_cm-1": 618, "symmetry": "Ag", "relative_intensity": null, "raman_active": true, "kinetic_energy": "O 72%, P 25%", "motion": "bends PO₄ groups"}, {"frequency_cm-1": 653, "symmetry": "Au", "relative_intensity": 21, "raman_active": false, "kinetic_energy": "O 63%, P 31%", "motion": "bends PO₄ groups"}, {"frequency_cm-1": 661, "symmetry": "Ag", "relative_intensity": null, "raman_active": true, "kinetic_energy": "O 63%, P 28%", "motion": "bends PO₄ groups"}, {"frequency_cm-1": 935, "symmetry": "Ag", "relative_intensity": null, "raman_active": true, "kinetic_energy": "O 69%, P 30%", "motion": "stretches P–O antisymmetrically"}, {"frequency_cm-1": 939, "symmetry": "Au", "relative_intensity": 94, "raman_active": false, "kinetic_energy": "O 70%, P 29%", "motion": "stretches P–O antisymmetrically"}, {"frequency_cm-1": 960, "symmetry": "Au", "relative_intensity": 46, "raman_active": false, "kinetic_energy": "O 87%", "motion": "stretches P–O"}, {"frequency_cm-1": 963, "symmetry": "Ag", "relative_intensity": null, "raman_active": true, "kinetic_energy": "O 81%, P 18%", "motion": "stretches P–O"}, {"frequency_cm-1": 978, "symmetry": "Ag", "relative_intensity": null, "raman_active": true, "kinetic_energy": "O 85%", "motion": "stretches P–O"}, {"frequency_cm-1": 981, "symmetry": "Au", "relative_intensity": 19, "raman_active": false, "kinetic_energy": "O 90%", "motion": "stretches P–O"}, {"frequency_cm-1": 985, "symmetry": "Ag", "relative_intensity": null, "raman_active": true, "kinetic_energy": "O 78%, P 21%", "motion": "stretches P–O"}, {"frequency_cm-1": 992, "symmetry": "Au", "relative_intensity": 84, "raman_active": false, "kinetic_energy": "O 65%, P 35%", "motion": "stretches P–O antisymmetrically"}, {"frequency_cm-1": 1023, "symmetry": "Au", "relative_intensity": 70, "raman_active": false, "kinetic_energy": "O 67%, P 33%", "motion": "stretches P–O antisymmetrically"}, {"frequency_cm-1": 1037, "symmetry": "Ag", "relative_intensity": null, "raman_active": true, "kinetic_energy": "O 63%, P 37%", "motion": "stretches P–O antisymmetrically"}, {"frequency_cm-1": 1088, "symmetry": "Ag", "relative_intensity": null, "raman_active": true, "kinetic_energy": "O 64%, P 36%", "motion": "stretches P–O antisymmetrically"}, {"frequency_cm-1": 1095, "symmetry": "Au", "relative_intensity": 26, "raman_active": false, "kinetic_energy": "O 60%, P 40%", "motion": "stretches P–O antisymmetrically"}, {"frequency_cm-1": 1113, "symmetry": "Au", "relative_intensity": 100, "raman_active": false, "kinetic_energy": "O 60%, P 39%", "motion": "stretches P–O antisymmetrically"}, {"frequency_cm-1": 1117, "symmetry": "Au", "relative_intensity": 76, "raman_active": false, "kinetic_energy": "O 58%, P 42%", "motion": "stretches P–O antisymmetrically"}, {"frequency_cm-1": 1127, "symmetry": "Ag", "relative_intensity": null, "raman_active": true, "kinetic_energy": "O 58%, P 42%", "motion": "stretches P–O antisymmetrically"}, {"frequency_cm-1": 1137, "symmetry": "Ag", "relative_intensity": null, "raman_active": true, "kinetic_energy": "O 59%, P 41%", "motion": "stretches P–O antisymmetrically"}]}, "ground_state": {"method": "r²SCAN", "program": "dft", "energy_above_hull_meV_per_atom": 46, "magnetic_order": "none"}, "notes_on_the_results": {"notes": ["The second strongest line, at 939 cm⁻¹, is 94% as strong as the strongest, so a small error could make them change places.", "The Born charges, as means over directions and each element's atoms, are 2.65 for Sr, 2.12 for Mg, 2.73 for Sn, 3.32 for P and −1.77 for O. A line's dipole needn't follow from the mean Born charges, since their principal values run from 2.38 to 4.24 for P and from −3.41 to −0.87 for O.", "The remaining notes are on the crystal's structure and ground state.", "The crystal's relaxation moved far from the starting structure."]}, "run_times": {"this_property": ["r²SCAN DFPT Γ-point phonons, permittivity and Born charges with their ground state (26 atoms, 36 k-points, further k-points of its own for the field's response): 61 s on 16 vCPUs (AMD EPYC)."]}}